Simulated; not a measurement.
{"formula": "Nb3V3Ir2", "space_group": "Pmm2", "property": "optical response and colour of a metal", "method": {"name": "r²SCAN", "program": "dft", "known_error": "In our tests on 21 metals, its reflectance near 633 nm missed the measured one by 4 percentage points in the median, but by 19 to 28 in copper, TiN and AuAl₂, and in an earlier test by 38 in VN."}, "notes": ["The spectrum is that of independent particles, without local fields or spin–orbit coupling. The free electrons' damping isn't calculated, but taken as 0.1 eV. The transitions between bands are smeared by 0.1 eV, and their lifetimes, which would smooth peaks and dips, are left out.", "A reflectance is a flat surface's at normal incidence, and the colour is that of its mirror reflection in daylight. They and ε are means over polarisations. The film is free-standing and has that mean ε, and the sunlight is AM1.5G. The sphere is far smaller than the wavelength, and a value for a range is a mean over photon energy.", "The lowest plasmon is taken as the first energy at which ε₁ rises through zero with an ε₂ under 2, or under 5 if that zero is sharp. The strongest peak of energy loss can lie far higher. Over 8 eV ε₁ often grazes zero, so the plasmon can be many eV wide, and another zero could have counted. Its energy hasn't been tested against measurement."], "structure": {"cell": {"a": 4.948, "b": 5.013, "c": 4.953}, "sites": [["Nb", "1a", 0, 0, 0], ["Nb", "2h", 0.5, 0.2514, 0.2605], ["V", "1a", 0, 0, 0.5054], ["V", "2f", 0.2481, 0.5, 0.7543], ["Ir", "1b", 0, 0.5, 0.2609], ["Ir", "1c", 0.5, 0, 0.7539]], "relaxed_in": "r²SCAN", "starting_structure": "a calculated one from the Open Quantum Materials Database"}, "values": {"unscreened_plasma_energy_of_free_electrons_eV": 3.92, "least_unscreened_plasma_energy_over_polarisations_eV": 3.77, "polarisation_of_plasmon_and_onset": "none, as they are those of the mean ε", "lowest_plasmon_eV": 16.36, "interband_onset_eV": null, "reflectance_percent": {"450 nm": 63, "550 nm": 67, "633 nm": 66, "650 nm": 67}, "permittivity_at_633_nm": {"ε1": -5.5, "ε2": 40}, "interband_ε2": {"0.5 eV": 83, "0.75 eV": 85, "1 eV": 61, "1.25 eV": 47, "1.5 eV": 48, "2 eV": 39, "3 eV": 18, "5 eV": 13}, "plasmonic_quality_−ε1/ε2_at_633_nm": 0.14, "colour_CIELAB": {"L*": 85, "a*": -1, "b*": 3, "C*": 3}, "sunlight_absorbed_by_an_opaque_piece_percent": 34, "daylight_through_a_10_nm_film_percent": 11, "width_of_hyperbolic_range_eV": 0.0, "absorption_of_a_small_sphere_in_water_um2_per_um3": {"400 to 700 nm": 9.9, "700 to 1350 nm": 2.8}, "mean_interband_ε2_from_800_to_2500_nm": 64}, "ground_state": {"method": "r²SCAN", "program": "dft", "energy_above_hull_meV_per_atom": 76, "magnetic_order": "none"}, "notes_on_the_results": {"notes": ["The free electrons' plasma energy is 3.92 eV (3.8 along a, 4.1 along b and 3.9 along c). The mean ε₁ first rises through zero at 0.49 eV, but with an ε₂ of 95 that is too damped to count as a plasmon. The lowest zero that is sharp, or has little loss, is the plasmon at 16.36 eV.", "The mean ε₂ of the transitions between bands is already over 1 at 0.3 eV, the lowest energy that is looked at, so no onset is given. A clear window, in which it stays under 1 just above the plasmon, is looked for only where the plasmon lies under 5 eV.", "At 633 nm, depending on the polarisation, it reflects 65% along a, 67% along b and 67% along c, a contrast of 2 points.", "The absorption of a small sphere of it in water has no strong, clear peak between 0.5 and 5 eV, but rises to 40 μm² per μm³ by 5 eV. The sphere's plasmon needs ε₁ near −3.5 and a small ε₂.", "From 0.49 eV to 0.87 eV, ε₁ is negative for one polarisation and positive for another, and that is the widest of several such stretches. But to count as hyperbolic it has to be larger in size than ε₂ in both, and no such range is 0.05 eV wide. Within that stretch it comes nearest at 0.83 eV, where ε is 7.2 + 89i along a, −6.4 + 79i along b and 2.6 + 82i along c.", "The remaining notes are on the crystal's structure and ground state.", "Another structure of this formula, one from the Materials Project in space group R32, lies 27 meV per atom below the crystal."]}, "run_times": {"this_property": ["r²SCAN single point with independent-particle optics (8 atoms, 432 k-points, 136 bands, k·p interpolation between the k-points): 2.3 min on 4 vCPUs (Intel Xeon)."]}}